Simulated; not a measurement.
{"formula": "Ba2CoB6O12", "space_group": "R-3", "property": "shifts of the vibrations at Γ with pressure", "method": {"name": "harmonic modes at Γ, from force constants by displacements in r²SCAN+U, in cells with 2% less and more volume, with the shape and atoms relaxed, in the same magnetic order", "program": "The DFT code, with our own scripts for the modes and their slopes", "known_error": "We haven't tested a magnet's slopes against measurement, but in 14 insulators without moments, half of 62 measured slopes, all under 10 cm⁻¹ per GPa, were met within 0.4."}, "notes": ["A Grüneisen parameter is −d ln ν/d ln V, and a slope is that times the frequency over the bulk modulus, both at zero pressure and 0 K.", "In our tests, two codes' Grüneisen parameters differed by up to 0.15 for lines above 170 cm⁻¹, and mostly by up to 0.4 for those from 90 to 150, and none under 90 was compared. For a line near 90 cm⁻¹ that pressure softens fast, they were −5.9 and −4.4.", "Polar modes are taken at their transverse frequencies.", "The magnetic order lowers the symmetry, and so splits some lines. Their means are given.", "The remaining notes are on the crystal's structure and ground state.", "In our tests on oxides, the gap in r²SCAN with a U missed measured ones by 0.5 eV on average, and was about as often too wide as too narrow.", "r²SCAN+U can choose the wrong magnetic order, or give one to a crystal that really has none."], "caution": "Some of these results are doubtful; see the notes after them.", "structure": {"cell": {"a": 7.083, "c": 16.632}, "sites": [["Ba", "6c", 0, 0, 0.2105], ["Co", "3a", 0, 0, 0], ["B", "18f", 0.0551, 0.2238, 0.5888], ["O", "18f", 0.0031, 0.7644, 0.0802], ["O", "18f", 0.0522, 0.2149, 0.4107]], "relaxed_in": "r²SCAN+U (U = 2.3 eV on Co)", "starting_structure": "a measured one from the Crystallography Open Database"}, "values": {"highest_mode_slope_cm-1_per_GPa": 4.9, "highest_mode_gruneisen_parameter": 0.2, "least_gruneisen_parameter_of_modes_from_50_cm-1": -0.18, "modes": [{"frequency_cm-1": 94, "symmetry": "Ag", "allowed_in": "Raman", "gruneisen_parameter": 1.3, "slope_cm-1_per_GPa": 1.9, "kinetic_energy_and_motion": "Ba 97%"}, {"frequency_cm-1": 100, "symmetry": "Eg", "allowed_in": "Raman", "gruneisen_parameter": 1.2, "slope_cm-1_per_GPa": 1.9, "kinetic_energy_and_motion": "Ba 89%"}, {"frequency_cm-1": 114, "symmetry": "Eu", "allowed_in": "infrared", "gruneisen_parameter": 2.0, "slope_cm-1_per_GPa": 3.5, "kinetic_energy_and_motion": "Ba 40%, O 31%, Co 22%"}, {"frequency_cm-1": 125, "symmetry": "Au", "allowed_in": "infrared", "gruneisen_parameter": 1.7, "slope_cm-1_per_GPa": 3.3, "kinetic_energy_and_motion": "O 44%, Ba 42%"}, {"frequency_cm-1": 135, "symmetry": "Eu", "allowed_in": "infrared", "gruneisen_parameter": 1.6, "slope_cm-1_per_GPa": 3.5, "kinetic_energy_and_motion": "O 79%"}, {"frequency_cm-1": 146, "symmetry": "Eg", "allowed_in": "Raman", "gruneisen_parameter": 2.1, "slope_cm-1_per_GPa": 4.7, "kinetic_energy_and_motion": "O 73%, B 18%; shifts B₃O₆ groups"}, {"frequency_cm-1": 157, "symmetry": "Eg", "allowed_in": "Raman", "gruneisen_parameter": 2.4, "slope_cm-1_per_GPa": 5.8, "kinetic_energy_and_motion": "O 84%"}, {"frequency_cm-1": 164, "symmetry": "Ag", "allowed_in": "Raman", "gruneisen_parameter": 2.1, "slope_cm-1_per_GPa": 5.4, "kinetic_energy_and_motion": "O 76%, B 24%; shifts B₃O₆ groups"}, {"frequency_cm-1": 188, "symmetry": "Au", "allowed_in": "infrared", "gruneisen_parameter": 0.75, "slope_cm-1_per_GPa": 2.2, "kinetic_energy_and_motion": "Co 55%, O 34%"}, {"frequency_cm-1": 216, "symmetry": "Eu", "allowed_in": "infrared", "gruneisen_parameter": 1.2, "slope_cm-1_per_GPa": 4.0, "kinetic_energy_and_motion": "Co 62%, O 29%"}, {"frequency_cm-1": 216, "symmetry": "Ag", "allowed_in": "Raman", "gruneisen_parameter": 1.74, "slope_cm-1_per_GPa": 5.9, "kinetic_energy_and_motion": "O 85%; turns B₃O₆ groups"}, {"frequency_cm-1": 224, "symmetry": "Eg", "allowed_in": "Raman", "gruneisen_parameter": 1.63, "slope_cm-1_per_GPa": 5.7, "kinetic_energy_and_motion": "O 96%; bends B₃O₆ groups"}, {"frequency_cm-1": 229, "symmetry": "Au", "allowed_in": "infrared", "gruneisen_parameter": 1.72, "slope_cm-1_per_GPa": 6.2, "kinetic_energy_and_motion": "O 77%; turns B₃O₆ groups"}, {"frequency_cm-1": 240, "symmetry": "Eu", "allowed_in": "infrared", "gruneisen_parameter": 1.87, "slope_cm-1_per_GPa": 7.0, "kinetic_energy_and_motion": "O 90%; turns B₃O₆ groups"}, {"frequency_cm-1": 278, "symmetry": "Au", "allowed_in": "infrared", "gruneisen_parameter": 1.66, "slope_cm-1_per_GPa": 7.2, "kinetic_energy_and_motion": "O 71%, Co 29%; bends B₃O₆ groups"}, {"frequency_cm-1": 328, "symmetry": "Ag", "allowed_in": "Raman", "gruneisen_parameter": 1.09, "slope_cm-1_per_GPa": 5.6, "kinetic_energy_and_motion": "O 92%; bends B₃O₆ groups"}, {"frequency_cm-1": 407, "symmetry": "Eg", "allowed_in": "Raman", "gruneisen_parameter": 0.59, "slope_cm-1_per_GPa": 3.7, "kinetic_energy_and_motion": "O 98%; bends B₃O₆ groups"}, {"frequency_cm-1": 408, "symmetry": "Eu", "allowed_in": "infrared", "gruneisen_parameter": 0.65, "slope_cm-1_per_GPa": 4.2, "kinetic_energy_and_motion": "O 97%; bends B₃O₆ groups"}, {"frequency_cm-1": 490, "symmetry": "Eg", "allowed_in": "Raman", "gruneisen_parameter": 0.23, "slope_cm-1_per_GPa": 1.8, "kinetic_energy_and_motion": "O 78%, B 21%; bends B₃O₆ groups"}, {"frequency_cm-1": 496, "symmetry": "Eu", "allowed_in": "infrared", "gruneisen_parameter": 0.28, "slope_cm-1_per_GPa": 2.1, "kinetic_energy_and_motion": "O 78%, B 21%; bends B₃O₆ groups"}, {"frequency_cm-1": 599, "symmetry": "Ag", "allowed_in": "Raman", "gruneisen_parameter": 0.11, "slope_cm-1_per_GPa": 1.0, "kinetic_energy_and_motion": "O 68%, B 32%; bends B₃O₆ groups"}, {"frequency_cm-1": 603, "symmetry": "Au", "allowed_in": "infrared", "gruneisen_parameter": 0.12, "slope_cm-1_per_GPa": 1.1, "kinetic_energy_and_motion": "O 68%, B 32%; bends B₃O₆ groups"}, {"frequency_cm-1": 647, "symmetry": "Ag", "allowed_in": "Raman", "gruneisen_parameter": 0.24, "slope_cm-1_per_GPa": 2.4, "kinetic_energy_and_motion": "O 74%, B 26%; bends B₃O₆ groups"}, {"frequency_cm-1": 652, "symmetry": "Au", "allowed_in": "infrared", "gruneisen_parameter": 0.23, "slope_cm-1_per_GPa": 2.4, "kinetic_energy_and_motion": "O 71%, B 29%; bends B₃O₆ groups"}, {"frequency_cm-1": 680, "symmetry": "Eg", "allowed_in": "Raman", "gruneisen_parameter": -0.18, "slope_cm-1_per_GPa": -1.9, "kinetic_energy_and_motion": "B 86%; bends B₃O₆ groups"}, {"frequency_cm-1": 700, "symmetry": "Eu", "allowed_in": "infrared", "gruneisen_parameter": -0.08, "slope_cm-1_per_GPa": -0.9, "kinetic_energy_and_motion": "B 84%, O 16%; bends B₃O₆ groups"}, {"frequency_cm-1": 701, "symmetry": "Au", "allowed_in": "infrared", "gruneisen_parameter": -0.17, "slope_cm-1_per_GPa": -1.9, "kinetic_energy_and_motion": "B 70%, O 30%; bends B₃O₆ groups"}, {"frequency_cm-1": 748, "symmetry": "Ag", "allowed_in": "Raman", "gruneisen_parameter": -0.05, "slope_cm-1_per_GPa": -0.6, "kinetic_energy_and_motion": "B 70%, O 30%; bends B₃O₆ groups"}, {"frequency_cm-1": 786, "symmetry": "Au", "allowed_in": "infrared", "gruneisen_parameter": 0.18, "slope_cm-1_per_GPa": 2.2, "kinetic_energy_and_motion": "O 99%"}, {"frequency_cm-1": 786, "symmetry": "Ag", "allowed_in": "Raman", "gruneisen_parameter": 0.19, "slope_cm-1_per_GPa": 2.4, "kinetic_energy_and_motion": "O 100%"}, {"frequency_cm-1": 965, "symmetry": "Eu", "allowed_in": "infrared", "gruneisen_parameter": 0.15, "slope_cm-1_per_GPa": 2.3, "kinetic_energy_and_motion": "O 84%, B 16%; stretches B–O"}, {"frequency_cm-1": 972, "symmetry": "Eg", "allowed_in": "Raman", "gruneisen_parameter": 0.18, "slope_cm-1_per_GPa": 2.7, "kinetic_energy_and_motion": "O 86%; stretches B–O"}, {"frequency_cm-1": 1114, "symmetry": "Au", "allowed_in": "infrared", "gruneisen_parameter": 0.28, "slope_cm-1_per_GPa": 4.9, "kinetic_energy_and_motion": "B 51%, O 49%; stretches B–O antisymmetrically"}, {"frequency_cm-1": 1114, "symmetry": "Ag", "allowed_in": "Raman", "gruneisen_parameter": 0.28, "slope_cm-1_per_GPa": 4.9, "kinetic_energy_and_motion": "B 51%, O 49%; stretches B–O antisymmetrically"}, {"frequency_cm-1": 1234, "symmetry": "Eg", "allowed_in": "Raman", "gruneisen_parameter": 0.17, "slope_cm-1_per_GPa": 3.3, "kinetic_energy_and_motion": "B 67%, O 33%; stretches B–O"}, {"frequency_cm-1": 1237, "symmetry": "Eu", "allowed_in": "infrared", "gruneisen_parameter": 0.17, "slope_cm-1_per_GPa": 3.4, "kinetic_energy_and_motion": "B 64%, O 36%; stretches B–O"}, {"frequency_cm-1": 1408, "symmetry": "Eg", "allowed_in": "Raman", "gruneisen_parameter": 0.24, "slope_cm-1_per_GPa": 5.3, "kinetic_energy_and_motion": "B 72%, O 28%; stretches B–O"}, {"frequency_cm-1": 1413, "symmetry": "Eu", "allowed_in": "infrared", "gruneisen_parameter": 0.24, "slope_cm-1_per_GPa": 5.2, "kinetic_energy_and_motion": "B 72%, O 28%; stretches B–O"}, {"frequency_cm-1": 1509, "symmetry": "Au", "allowed_in": "infrared", "gruneisen_parameter": 0.19, "slope_cm-1_per_GPa": 4.4, "kinetic_energy_and_motion": "B 75%, O 25%; stretches B–O"}, {"frequency_cm-1": 1541, "symmetry": "Ag", "allowed_in": "Raman", "gruneisen_parameter": 0.2, "slope_cm-1_per_GPa": 4.9, "kinetic_energy_and_motion": "B 74%, O 26%; stretches B–O"}], "bulk_modulus_GPa": 64, "percent_change_of_axes_for_1_percent_of_volume": {"a": 0.17, "c": 0.65}}, "ground_state": {"method": "r²SCAN+U", "program": "dft", "energy_above_hull_meV_per_atom": 6, "magnetic_order": "ferromagnetic", "kind_of_order_is_decided_in_this_method": false}, "notes_on_the_results": {"notes": ["Those differ slightly, which adds to the error of any difference between the runs, and can by itself fail a check.", "A separate calculation of its harmonic spectrum, by frozen waves, found no imaginary mode at its own wavevectors.", "The remaining notes are on the crystal's structure and ground state.", "The magnetic order is undecided, since the lowest states are too close to rank with confidence."]}, "run_times": {"this_property": ["r²SCAN+U relaxation in a fixed cell, 9 runs (21 atoms, 210 k-points, spin-polarised): from 42 s (1 step) to 2.3 min (5 steps) on 16 vCPUs (AMD EPYC), summing to 14 min.", "r²SCAN+U finite-difference Γ-point phonons with their ground state (21 atoms, 48 k-points, spin-polarised): 8.9 min on 16 vCPUs (AMD EPYC).", "r²SCAN+U finite-difference Γ-point phonons with their ground state, 2 runs (21 atoms, 48 k-points, spin-polarised): 53 to 55 min each on 16 vCPUs (AMD EPYC).", "Together these used 35 vCPU-hours."]}}